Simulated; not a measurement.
{"formula": "BaCa2RhIn", "space_group": "P4/mmm", "property": "relaxed structure and formation energy", "method": {"name": "r²SCAN", "program": "dft", "known_error": "On alloys and other crystals with few anions or none in our tests, it missed measured formation enthalpies by 0.05 eV per atom and volumes by 1.5% on average. Its competing phases and elements may have used any of our builds. Put on one zero, their energies agreed within 0.13 meV per atom in nine of ten, but about one magnetic run in fifty ended in another state."}, "notes": ["A learned potential took the relaxation's first steps, and DFT finished it. No distortion of lower symmetry was looked for, except any that an order of spins or orbitals brings, so the crystal may be unstable against one.", "The hull is built from a list of measured and predicted phases of these elements, in the same method. Most of those were relaxed by a learned potential and then loosely by DFT, which in a few left the potential's cell as it was.", "In our tests the cohesive energies of 22 transition metals missed by 0.4 eV per atom on average, and a compound carries its elements' errors in proportion.", "The states at the Fermi level are averaged over about 0.1 eV.", "The formation energy is relative to bcc Ba, fcc Ca, fcc Rh and tetragonal In.", "Our list of phases has no other structure of this formula, so none was compared.", "r²SCAN can give a metal moments that are too large, or that the real one lacks, and can choose the wrong order."], "caution": "Some of these results are doubtful; see the notes after them.", "structure": {"cell": {"a": 5.468, "c": 5.375}, "sites": [["Ba", "1a", 0, 0, 0], ["Ca", "2e", 0, 0.5, 0.5], ["Rh", "1d", 0.5, 0.5, 0.5], ["In", "1c", 0.5, 0.5, 0]], "relaxed_in": "r²SCAN", "before_relaxation": {"source": "a calculated one from the Alexandria database", "space_group": "P4/mmm", "cell": {"a": 5.495, "c": 5.401}, "sites": [["Ba", "1a", 0, 0, 0], ["Ca", "2e", 0, 0.5, 0.5], ["Rh", "1d", 0.5, 0.5, 0.5], ["In", "1c", 0.5, 0.5, 0]]}}, "values": {"formation_energy_eV_per_atom": -0.403, "energy_above_hull_meV_per_atom": 53, "cohesive_energy_eV_per_atom": 3.21, "band_gap_eV": 0.0, "states_at_fermi_level_per_eV_per_atom": 0.48, "unenhanced_sommerfeld_coefficient_mJ_per_K2_per_mol_of_atoms": 1.12, "density_g_per_cm3": 4.5, "volume_Å3_per_atom": 32.14, "magnetic_order": "ferromagnetic", "kind_of_order_is_decided_in_this_method": false, "net_moment_μB_per_formula_unit": 0.96, "dimensions_of_bonding": 3, "is_polar": false, "nearest_neighbours_Å": {"Rh–In": 2.69, "Ca–Rh": 2.73, "Ba–Ca": 3.83}, "neighbours": {"Ba": "8 Ca at 3.83 Å and 4 In at 3.87 Å [cuboctahedron]", "Ca": "2 Rh at 2.73 Å (180° apart), 4 Ba at 3.83 Å and 4 In at 3.83 Å", "Rh": "2 In at 2.69 Å and 4 Ca at 2.73 Å", "In": "2 Rh at 2.69 Å (180° apart), 8 Ca at 3.83 Å and 4 Ba at 3.87 Å"}, "shortest_distances_of_other_pairs_Å": {"Ca–Ca": 3.87}, "lowest_mixture_of_other_formulas": [{"formula": "Ca2Rh2In", "space_group": "Immm", "share_of_atoms": 0.374, "formation_energy_eV_per_atom": -0.573, "structure_is_from": "OQMD"}, {"formula": "Ba28In11", "space_group": "Imm2", "share_of_atoms": 0.279, "formation_energy_eV_per_atom": -0.395, "structure_is_by_analogy": true}, {"formula": "Ca5Rh2", "space_group": "C2/c", "share_of_atoms": 0.176, "formation_energy_eV_per_atom": -0.333, "structure_is_from": "Alexandria"}, {"formula": "Ca8In3", "space_group": "P-1", "share_of_atoms": 0.171, "formation_energy_eV_per_atom": -0.423, "structure_is_from": "the Materials Project"}], "energy_above_that_mixture_meV_per_atom": 53}, "notes_on_the_results": {"notes": ["The magnetic order is undecided, since a rougher run with opposed spins, which are slight within the atomic spheres, ended near or below parallel spins and wasn't followed up."]}, "run_times": {"relaxation_and_ground_state": ["The learned potential PET-MAD, first guess at the structure, which DFT may not use (5 atoms): 17 s on 4 vCPUs (AMD EPYC).", "r²SCAN single point, 12 runs: from 5 s (5 atoms, 200 k-points, light settings) to 47 s (10 atoms, 128 k-points, spin-polarised, light settings) on 4 vCPUs (AMD EPYC), summing to 4.3 min.", "r²SCAN single point (20 atoms, 64 k-points, spin-polarised, light settings): 24 s on 16 vCPUs (AMD EPYC).", "r²SCAN relaxation, 2 runs (5 atoms, 250 k-points, 4 steps): 10 s and 24 s (spin-polarised) on 4 vCPUs (AMD EPYC).", "r²SCAN single point with band energies (5 atoms, 588 k-points, bands at 153 k-points, spin-polarised): 13 s on 16 vCPUs (AMD EPYC).", "Together these used 31 vCPU-minutes."]}}